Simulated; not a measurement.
{"material": "amorphous SiO₂/largely crystalline HfO₂ with an oxide layer of 75% V and 25% Lu", "family": "dipole layers between amorphous silica and largely crystalline hafnia", "design": {"dopant": "Lu", "codopant": "V", "share": 75}, "added_cations_1e14_per_cm2": {"Lu": 1.81, "V": 5.44}, "method": "Learned potentials made this structure. NEP89 quenched the two films, and PET-MAD relaxed them, and then, with every mass set to 25 u, melted the middle of the stack at 5000 K, held it at 3200 K for 4.5 ps, cooled it to 1400 K in 9 ps and then to 100 K, and relaxed it. r²SCAN at 500 eV (PAW, Γ point, dipole correction) then relaxed it for up to 12 steps, towards 0.12 eV/Å. Atoms tagged 0 stayed where the potentials put them, and those tagged 2 moved as one body. The undoped stacks' and crystalline oxides' values were calculated beforehand in the DFT code, with the same PAW files. A threshold shift is the vacuum step of a blank, which is the same stack with a layer of HfO₂, less this stack's.", "check_against_measurements": "This method missed its check: for six elements, differences between mean shifts were 0.32 V off, where 0.25 was allowed and predicting no change gives 0.44. That supports a large change's direction, and not its size. The other quantities are unchecked. No measured shift was compared for Lu. No measured shift was compared for V.", "limits": "There is no silicon channel, gate metal or fixed charge, and the layer was put at the interface by hand. The potentials have no explicit long-range electrostatics. PET-MAD's energies favour large dipoles more than r²SCAN's do, so it probably exaggerates differences between layers. The slab's free faces can set its gap. The melt's height is fixed by an assumed volume for each oxide, which the added thickness mostly repeats.", "note": "This is one small glass. Its step scatters from glass to glass by 0.6 to 1.2 V, depending on the layer, so only the mean of many is a prediction. A state's shares are as the DFT code divides it among the atoms, and another division would give other shares.", "zero_of_the_shifts": "The blank only adds HfO₂ to HfO₂, which should shift nothing, yet its vacuum step lies 0.26 ± 0.05 V from that of the stack with no layer, for an unknown cause. So the zero of these shifts is unsure by about that much, and those from the blank were mostly more negative than the measured ones. This layer's mean shift is negative from the blank and positive from the stack with no layer, so the calculation doesn't show which way it moves a threshold.", "threshold_shift_of_all_cells_V": {"mean": -0.112, "standard_error": 0.066, "cells": 127, "mean_from_the_stack_with_no_layer": 0.15}, "r2SCAN": {"vacuum_step_hafnia_less_silica_eV": -0.49, "slab_gap_eV": 0.663, "highest_filled_state_shares": {"Si": 0.0, "O": 0.96, "Hf": 0.04, "V": 0.0, "Lu": 0.0}, "lowest_empty_state_shares": {"Si": 0.01, "O": 0.25, "Hf": 0.0, "V": 0.74, "Lu": 0.0}, "threshold_shift_V": -1.204, "largest_force_left_eV_per_angstrom": 0.079, "dopants": {"Lu": {"effective_coordination_number": 5.22, "oxygen_bond_angstrom": 2.258, "share_of_its_oxygens_on_Si": 0.5, "share_of_its_oxygens_on_Hf": 0.4}, "V": {"effective_coordination_number": 3.72, "oxygen_bond_angstrom": 1.717, "share_of_its_oxygens_on_Si": 0.41, "share_of_its_oxygens_on_Hf": 0.27}}, "Si_O_Si_bridges": 39, "oxygens_on_one_Si": 18, "O_O_bonds": 0}, "structure_from_the_learned_potentials": {"cell_angstrom": [10.5, 10.5, 30.0], "elements": "Si O O O O O Si O O O O O Si Si O Si O O O Si O O O Si O Si Si Si O O Si Si O Si Si Si O O O Si Si O Si O O Si O O O O O Si O Si O O O O Si O Si O Si O O O O O O O O O O O O O O O Hf Hf O O O O O Hf Hf Hf Hf O O O O O O O Hf O Hf Hf O Hf O Hf Hf O O O O O Hf O O O O O O Hf O O O Hf O O Hf Hf O Hf O O Hf O Hf Hf O Hf O O O O O O Hf Hf O O O V V O V O V O Lu O O O O O O O O V O V O O Lu O", "tags": "11011111001111111000010010000111011000100000100000101010101000101110011111122212122121211121221121222221222111211212211212111112221221221112221111111111111111111111111111", "positions_angstrom": [[0.522, 3.676, 10.466], [8.522, 6.681, 11.867], [5.498, 1.942, 7.896], [5.825, 5.812, 16.368], [7.246, 4.49, 11.58], [4.844, 10.102, 11.191], [1.92, 6.067, 9.336], [4.447, 9.514, 16.46], [8.62, 5.064, 6.797], [3.021, 6.167, 8.103], [4.118, 2.859, 12.279], [9.834, 4.514, 11.168], [6.281, 9.379, 10.961], [8.581, 9.456, 14.869], [1.451, 6.843, 13.173], [9.955, 6.314, 17.267], [0.098, 5.138, 14.559], [2.45, 4.68, 5.894], [6.457, 4.384, 8.125], [3.416, 8.642, 6.358], [3.221, 0.674, 7.536], [8.24, 5.767, 9.382], [1.993, 8.897, 7.153], [6.089, 3.212, 7.074], [7.407, 0.054, 11.192], [8.752, 9.887, 7.419], [2.376, 6.126, 6.588], [6.188, 8.374, 7.908], [5.011, 3.895, 6.071], [3.594, 1.744, 9.995], [2.755, 6.59, 12.294], [2.937, 2.149, 11.427], [9.232, 0.253, 6.119], [8.485, 5.374, 10.926], [7.466, 7.293, 12.943], [0.744, 7.982, 7.68], [3.233, 3.182, 7.889], [9.786, 8.64, 7.591], [0.937, 7.36, 9.174], [7.53, 5.58, 7.912], [8.826, 3.444, 6.698], [0.48, 1.343, 7.736], [0.002, 1.269, 6.177], [3.533, 9.895, 5.327], [2.644, 6.172, 10.752], [3.462, 3.5, 6.29], [7.404, 2.807, 6.226], [4.726, 8.61, 7.291], [8.807, 0.345, 8.738], [3.287, 2.171, 5.383], [2.347, 9.376, 10.563], [3.953, 1.818, 8.438], [1.775, 3.31, 11.426], [2.821, 0.724, 5.93], [5.207, 4.098, 14.259], [9.991, 2.781, 5.77], [6.837, 2.363, 12.929], [9.069, 2.975, 8.24], [9.501, 4.257, 15.312], [6.768, 6.92, 7.49], [9.789, 1.638, 8.797], [0.836, 6.633, 6.75], [3.699, 3.781, 13.551], [7.237, 9.408, 7.245], [2.326, 0.861, 12.203], [10.463, 2.168, 10.148], [1.094, 4.648, 9.286], [3.229, 7.18, 5.676], [1.272, 0.677, 5.416], [6.498, 8.288, 12.122], [9.955, 2.747, 15.405], [6.26, 8.648, 9.514], [3.545, 8.018, 12.408], [3.108, 1.414, 18.515], [3.231, 3.729, 17.611], [10.186, 5.343, 24.624], [2.129, 5.349, 24.663], [7.697, 3.601, 22.855], [7.484, 10.316, 17.999], [0.981, 0.093, 24.244], [8.868, 2.056, 20.975], [10.223, 3.593, 22.666], [2.13, 8.842, 24.663], [8.999, 5.17, 16.579], [4.931, 5.355, 24.605], [3.841, 3.036, 19.603], [3.561, 8.848, 23.128], [0.068, 3.435, 20.555], [5.678, 5.988, 18.434], [1.51, 6.633, 19.983], [4.932, 1.854, 24.606], [3.972, 9.441, 20.449], [10.223, 7.095, 22.667], [4.972, 7.1, 22.646], [1.983, 3.901, 19.992], [5.778, 2.357, 19.97], [8.814, 5.351, 23.151], [9.461, 6.934, 18.636], [8.814, 1.851, 23.151], [0.981, 7.096, 24.245], [7.699, 7.103, 22.855], [6.222, 0.103, 24.238], [4.931, 8.852, 24.602], [4.239, 8.834, 18.402], [0.983, 3.594, 24.246], [2.443, 0.095, 22.845], [4.971, 3.598, 22.65], [10.343, 7.546, 16.212], [1.692, 1.036, 16.173], [9.524, 5.309, 21.034], [6.224, 3.602, 24.238], [9.629, 3.494, 18.895], [8.906, 8.71, 21.086], [7.371, 5.352, 24.668], [2.155, 8.479, 15.452], [2.446, 3.598, 22.848], [10.186, 8.851, 24.623], [9.613, 0.032, 20.461], [4.325, 5.043, 19.655], [2.133, 1.844, 24.663], [0.785, 9.244, 20.526], [6.224, 7.102, 24.235], [1.0, 5.66, 17.224], [3.58, 5.349, 12.981], [5.554, 0.435, 20.547], [1.356, 6.534, 15.135], [9.565, 10.198, 18.427], [3.562, 1.847, 23.131], [7.374, 1.854, 24.673], [7.695, 0.104, 22.856], [2.42, 5.548, 18.699], [7.371, 8.854, 24.669], [3.562, 5.35, 23.131], [7.762, 2.906, 19.222], [2.443, 7.098, 22.844], [8.813, 8.853, 23.149], [0.751, 1.41, 20.317], [4.413, 1.747, 16.186], [3.739, 6.901, 17.977], [4.97, 0.101, 22.65], [10.191, 1.844, 24.619], [10.222, 0.091, 22.664], [2.203, 0.039, 20.053], [10.186, 7.178, 20.518], [7.016, 4.663, 18.877], [7.483, 0.106, 20.078], [7.61, 10.483, 13.978], [3.027, 2.083, 16.843], [4.956, 5.982, 14.965], [7.892, 9.349, 16.303], [3.256, 9.691, 11.81], [10.069, 10.121, 14.941], [6.845, 4.117, 13.257], [6.531, 6.066, 13.546], [0.775, 1.593, 14.31], [5.491, 10.452, 18.591], [7.579, 1.709, 17.686], [9.462, 1.419, 12.707], [2.535, 3.119, 14.421], [4.954, 7.68, 14.624], [3.716, 10.159, 13.901], [8.364, 8.06, 14.041], [3.563, 1.562, 21.006], [7.885, 0.999, 12.641], [3.342, 5.831, 15.462], [3.776, 8.979, 15.033], [6.062, 7.859, 18.747], [8.142, 4.189, 14.292], [0.593, 9.64, 16.881], [2.254, 9.476, 18.3]]}, "structure_after_r2SCAN": {"cell_angstrom": [10.5, 10.5, 30.0], "elements": "Si O O O O O Si O O O O O Si Si O Si O O O Si O O O Si O Si Si Si O O Si Si O Si Si Si O O O Si Si O Si O O Si O O O O O Si O Si O O O O Si O Si O Si O O O O O O O O O O O O O O O Hf Hf O O O O O Hf Hf Hf Hf O O O O O O O Hf O Hf Hf O Hf O Hf Hf O O O O O Hf O O O O O O Hf O O O Hf O O Hf Hf O Hf O O Hf O Hf Hf O Hf O O O O O O Hf Hf O O O V V O V O V O Lu O O O O O O O O V O V O O Lu O", "tags": "11011111001111111000010010000111011000100000100000101010101000101110011111122212122121211121221121222221222111211212211212111112221221221112221111111111111111111111111111", "positions_angstrom": [[0.625, 3.633, 10.462], [8.693, 6.641, 11.821], [5.498, 1.942, 7.896], [6.156, 5.607, 16.355], [7.398, 4.429, 11.584], [5.046, 10.092, 11.281], [1.956, 6.083, 9.358], [4.706, 9.396, 16.525], [8.62, 5.064, 6.797], [3.021, 6.167, 8.103], [4.305, 2.81, 12.165], [9.941, 4.473, 11.156], [6.447, 9.316, 10.995], [8.904, 9.319, 14.902], [1.712, 6.792, 13.235], [10.329, 6.078, 17.332], [0.382, 5.014, 14.542], [2.45, 4.68, 5.894], [6.457, 4.384, 8.125], [3.416, 8.642, 6.358], [3.221, 0.674, 7.536], [8.276, 5.734, 9.368], [1.993, 8.897, 7.153], [6.089, 3.212, 7.074], [7.63, -0.066, 11.236], [8.752, 9.887, 7.419], [2.376, 6.126, 6.588], [6.188, 8.374, 7.908], [5.011, 3.895, 6.071], [3.625, 1.648, 9.981], [2.968, 6.55, 12.294], [3.056, 2.092, 11.433], [9.232, 0.253, 6.119], [8.605, 5.337, 10.895], [7.682, 7.231, 12.943], [0.744, 7.982, 7.68], [3.233, 3.182, 7.889], [9.786, 8.64, 7.591], [0.954, 7.361, 9.174], [7.53, 5.58, 7.912], [8.826, 3.444, 6.698], [0.48, 1.343, 7.736], [0.002, 1.269, 6.177], [3.533, 9.895, 5.327], [2.727, 6.22, 10.744], [3.462, 3.5, 6.29], [7.404, 2.807, 6.226], [4.726, 8.61, 7.291], [8.807, 0.345, 8.738], [3.287, 2.171, 5.383], [2.563, 9.307, 10.673], [3.953, 1.818, 8.438], [1.88, 3.23, 11.398], [2.821, 0.724, 5.93], [5.451, 3.994, 14.17], [9.991, 2.781, 5.77], [7.124, 2.278, 12.933], [9.069, 2.975, 8.24], [9.796, 4.116, 15.288], [6.768, 6.92, 7.49], [9.789, 1.638, 8.797], [0.836, 6.633, 6.75], [3.928, 3.737, 13.448], [7.237, 9.408, 7.245], [2.507, 0.818, 12.273], [10.504, 2.154, 10.129], [1.176, 4.641, 9.304], [3.229, 7.18, 5.676], [1.272, 0.677, 5.416], [6.671, 8.2, 12.134], [10.225, 2.595, 15.3], [6.314, 8.63, 9.523], [3.811, 7.947, 12.446], [3.603, 1.126, 18.597], [3.578, 3.471, 17.66], [10.646, 5.036, 24.703], [2.589, 5.042, 24.742], [8.157, 3.294, 22.934], [7.89, 10.022, 18.092], [1.441, -0.213, 24.322], [9.302, 1.765, 21.038], [10.683, 3.286, 22.745], [2.59, 8.536, 24.742], [9.356, 4.96, 16.616], [5.39, 5.048, 24.684], [4.256, 2.762, 19.705], [4.021, 8.541, 23.207], [0.474, 3.144, 20.623], [6.058, 5.73, 18.444], [1.918, 6.355, 20.032], [5.392, 1.548, 24.685], [4.39, 9.138, 20.493], [10.683, 6.788, 22.746], [5.432, 6.793, 22.725], [2.393, 3.619, 20.054], [6.203, 2.074, 20.043], [9.274, 5.044, 23.23], [9.856, 6.656, 18.721], [9.273, 1.544, 23.229], [1.441, 6.789, 24.324], [8.159, 6.796, 22.934], [6.682, -0.204, 24.317], [5.39, 8.545, 24.681], [4.617, 8.58, 18.462], [1.442, 3.288, 24.324], [2.903, -0.212, 22.924], [5.43, 3.291, 22.729], [10.679, 7.336, 16.29], [2.002, 0.888, 16.265], [9.95, 5.001, 21.098], [6.683, 3.295, 24.317], [10.036, 3.22, 18.956], [9.328, 8.414, 21.155], [7.83, 5.046, 24.747], [2.49, 8.286, 15.543], [2.905, 3.291, 22.927], [10.646, 8.544, 24.701], [10.018, -0.259, 20.547], [4.721, 4.767, 19.673], [2.592, 1.537, 24.742], [1.208, 8.937, 20.641], [6.683, 6.796, 24.314], [1.378, 5.438, 17.249], [3.827, 5.285, 12.864], [5.966, 0.144, 20.625], [1.665, 6.359, 15.175], [9.968, 9.901, 18.511], [4.022, 1.541, 23.21], [7.833, 1.547, 24.752], [8.155, -0.203, 22.935], [2.806, 5.272, 18.747], [7.83, 8.547, 24.748], [4.021, 5.043, 23.209], [8.163, 2.636, 19.271], [2.902, 6.791, 22.922], [9.273, 8.547, 23.228], [1.172, 1.115, 20.352], [4.718, 1.579, 16.148], [4.12, 6.648, 18.016], [5.43, -0.206, 22.728], [10.65, 1.538, 24.698], [10.681, -0.216, 22.743], [2.599, -0.268, 20.18], [10.603, 6.88, 20.607], [7.375, 4.354, 18.81], [7.897, -0.182, 20.165], [7.918, 10.389, 14.05], [3.399, 1.825, 16.98], [5.291, 5.881, 14.973], [8.236, 9.14, 16.335], [3.476, 9.633, 11.917], [10.403, 9.944, 14.972], [7.091, 4.003, 13.257], [6.793, 5.983, 13.566], [1.161, 1.428, 14.356], [5.907, 10.161, 18.66], [7.984, 1.407, 17.764], [9.73, 1.228, 12.675], [2.757, 3.068, 14.285], [5.28, 7.597, 14.7], [3.884, 10.065, 13.964], [8.631, 7.972, 14.011], [4.001, 1.264, 21.084], [8.155, 0.858, 12.68], [3.67, 5.659, 15.412], [4.068, 8.862, 15.094], [6.464, 7.597, 18.731], [8.407, 4.115, 14.276], [0.963, 9.446, 16.957], [2.622, 9.244, 18.379]]}, "run_times": ["melt and quench of 2 cells with the learned potential PET-MAD, 64 runs (170 atoms): 2,165 to 5,495 s each on 4 vCPUs (AMD EPYC, Intel Xeon).", "r²SCAN relaxation, 128 runs (170 atoms): 115 to 897 s each on 16 vCPUs (AMD EPYC, Intel Xeon).", "HSE06 single point, 4 runs (170 atoms): 672 to 1,406 s each on 16 vCPUs (AMD EPYC, Intel Xeon)."]}